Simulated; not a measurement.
{"formula": "Sc2Ni2BiSb", "space_group": "Pm", "property": "band gap", "method": {"name": "HSE06, without phonons or spin–orbit coupling, but for the values that name the coupling", "program": "dft", "known_error": "In our tests on eight compounds of Cr, Fe, Co or Ni without moments, HSE06's gap was always wider than the measured one, by 0.5 to 2.3 eV, about as much as it lay above plain r²SCAN's."}, "notes": ["The change that spin–orbit coupling makes to the gap is from HSE06 made self-consistent with it.", "Coordinates of k are in the reciprocal axes of the conventional cell.", "The remaining notes are on the crystal's structure and ground state.", "The ground state's band edges weren't searched for again with spin–orbit coupling, so its gap with that may be too wide. The ground state's two gaps alone don't show whether spin–orbit coupling has inverted the bands."], "caution": "Some of these results are doubtful; see the notes after them.", "values": {"band_gap_eV": 0.32, "gap_type": "direct", "valence_top_at": "Γ", "conduction_bottom_at": "Γ", "least_direct_gap_eV": 0.32, "band_gap_with_spin_orbit_eV": 0.24, "gap_type_with_spin_orbit": "indirect, but nearly direct", "least_direct_gap_with_spin_orbit_eV": 0.25}, "structure": {"cell": {"a": 8.69, "b": 4.342, "c": 13.032, "beta": 109.45}, "sites": [["Sc", "1a", 0, 0, 0], ["Sc", "1a", 0.2483, 0, 0.5042], ["Sc", "1a", 0.4932, 0, 0.9994], ["Sc", "1a", 0.7472, 0, 0.5016], ["Sc", "1b", 0.1249, 0.5, 0.7509], ["Sc", "1b", 0.3727, 0.5, 0.2526], ["Sc", "1b", 0.6172, 0.5, 0.7484], ["Sc", "1b", 0.8733, 0.5, 0.2535], ["Ni", "1a", 0.1901, 0, 0.8777], ["Ni", "1a", 0.4368, 0, 0.3821], ["Ni", "1a", 0.6771, 0, 0.8723], ["Ni", "1a", 0.9378, 0, 0.3815], ["Ni", "1b", 0.0638, 0.5, 0.1235], ["Ni", "1b", 0.3089, 0.5, 0.6267], ["Ni", "1b", 0.5533, 0.5, 0.1243], ["Ni", "1b", 0.8075, 0.5, 0.6213], ["Bi", "1a", 0.1228, 0, 0.2519], ["Bi", "1a", 0.622, 0, 0.2517], ["Bi", "1a", 0.872, 0, 0.7506], ["Bi", "1b", 0.7466, 0.5, 0.0006], ["Sb", "1a", 0.3713, 0, 0.751], ["Sb", "1b", 0.2475, 0.5, 0.0009], ["Sb", "1b", 0.4968, 0.5, 0.5017], ["Sb", "1b", 0.9977, 0.5, 0.502]], "relaxed_in": "r²SCAN", "starting_structure": "a calculated one from the Open Quantum Materials Database"}, "ground_state": {"method": "r²SCAN", "program": "dft", "energy_above_hull_meV_per_atom": 2, "band_gap_eV": 0.3, "band_gap_with_spin_orbit_eV": 0.25, "magnetic_order": "none"}, "notes_on_the_results": {"notes": ["The conduction bands are as low at the zone-boundary point k = (0, 0.5, 0.5), to within 0.01 eV.", "In so narrow a gap the coupling may have inverted the bands, which this calculation doesn't check."]}, "run_times": {"this_property": ["HSE06 single point with band energies, 2 runs (24 atoms, bands at 4 k-points): 54 s (36 k-points) and 56 s (30 k-points) on 32 vCPUs (AMD EPYC).", "HSE06 single point with band energies (24 atoms, 12 k-points, bands at 4 k-points): 47 s on 16 vCPUs (AMD EPYC).", "HSE06+SOC single point (24 atoms, 30 k-points): 7.7 min on 32 vCPUs (AMD EPYC).", "HSE06+SOC single point with band energies, 2 runs (24 atoms, 30 k-points, bands at 5 k-points): 39 to 40 min each on 8 vCPUs (AMD EPYC).", "Together these used 16 vCPU-hours."]}}